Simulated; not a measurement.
{"formula": "CuAsSe", "space_group": "Pbcn", "property": "orbital make-up of the electronic states", "method": {"name": "r²SCAN, with Löwdin's projections of the states", "program": "our DFT code", "known_error": "In our tests on 61 crystals, our DFT code and VASP agreed within 0.05 eV on a centre and 1 point on a share nine times in ten, but another choice of orbitals often changes a share by 10 to 60% of itself, and typically moves a centre by 0.1 eV, or by 0.3 for an early metal's d and 0.7 for a metal's p."}, "notes": ["Our DFT code projects the states on free atoms' orbitals, made orthogonal by Löwdin's method, and our own script averages over energy, so counts and shares are approximate.", "A shell's centre is the mean energy of the middle 80% of its filled states, over all its element's atoms, and its marks are the means around their 10% and 90% points. Its count includes its share of the bonds, so a formally empty shell has one too.", "Energies are from the valence-band top, and states are counted down to −12 eV, or −17 for As 4s, As 4p and Se 4p. A shell may have gaps between its marks, so its centre is a mean and needn't be a level. Weight in a distant band can pull a mark far out, and the centre too.", "The shares of the highest filled and the lowest empty state are means over any states that are degenerate with them. Those within 0.3 eV can differ, since a flatter band nearby can outweigh that state.", "The rest of the states lies in shells that aren't named, such as most elements' outer s, or in no orbital, as between the atoms. Most metals' empty p shells aren't projected on, so their neighbours' counts and shares take in part of that weight.", "These states are calculated without spin–orbit coupling, which would split Se 4p.", "The remaining notes are on the crystal's structure and ground state.", "r²SCAN puts Cu's and Ag's filled d levels too high, so such a compound's gap is typically 0.6 to 1.1 eV too narrow, and can close."], "values": {"filled_shells": {"Cu 3d": {"electrons_per_atom": 9.7, "centre_eV": -2.83, "lower_mark_eV": -4.4, "upper_mark_eV": -1.6}, "As 4s": {"electrons_per_atom": 1.7, "centre_eV": -11.95, "lower_mark_eV": -15.3, "upper_mark_eV": -5.7}, "As 4p": {"electrons_per_atom": 3.2, "centre_eV": null, "lower_mark_eV": null, "upper_mark_eV": -1.7}, "Se 4p": {"electrons_per_atom": 4.6, "centre_eV": -4.23, "lower_mark_eV": -6.5, "upper_mark_eV": -1.3}}, "shares_within_0.3_eV_of_the_valence_band_top_percent": {"Se 4p": 42, "Cu 3d": 32, "As 4p": 20, "As 4s": 1, "the rest": 5}, "shares_within_0.3_eV_of_the_conduction_band_bottom_percent": {"As 4p": 58, "Se 4p": 14, "As 4s": 10, "Cu 3d": 6, "the rest": 12}, "shares_of_the_highest_filled_state_percent": {"Se 4p": 47, "Cu 3d": 32, "As 4p": 15, "As 4s": 1, "the rest": 4}, "shares_of_the_lowest_empty_state_percent": {"As 4p": 31, "Se 4p": 21, "As 4s": 17, "Cu 3d": 9, "the rest": 22}}, "structure": {"cell": {"a": 11.785, "b": 6.786, "c": 19.265}, "sites": [["Cu", "8d", 0.1674, 0.1843, 0.1396], ["Cu", "8d", 0.1684, 0.4759, 0.3056], ["Cu", "8d", 0.1699, 0.1426, 0.4714], ["As", "8d", 0.015, 0.0024, 0.684], ["As", "8d", 0.016, 0.3511, 0.8539], ["As", "8d", 0.0167, 0.3225, 0.5169], ["Se", "8d", 0.1656, 0.1434, 0.3471], ["Se", "8d", 0.1661, 0.4819, 0.6814], ["Se", "8d", 0.1665, 0.1874, 0.0152]], "relaxed_in": "r²SCAN", "starting_structure": "a measured one from the Crystallography Open Database"}, "ground_state": {"method": "r²SCAN", "program": "our DFT code", "energy_above_hull_meV_per_atom": 0, "magnetic_order": "none"}, "notes_on_the_results": {"notes": ["Part of As 4p lies far down, among the s bands, which pull its lower mark down to −9.7 eV, and can pull its centre too, which comes out at −4.76 eV, so neither is given as a value."]}, "run_times": {"this_property": ["Our DFT code, r²SCAN single point with density of states (72 atoms, 54 k-points, 120-point k-mesh for the density of states): 26 min on 16 vCPUs (AMD EPYC)."]}}